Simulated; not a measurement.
{"formula": "C4H12Cl2FeO4", "space_group": "P2_1/c", "property": "band gap", "method": {"name": "HSE06, without phonons or spin–orbit coupling", "program": "dft", "known_error": "In our tests on 44 magnetic insulators of 3d metals, HSE06 missed the measured gap, mostly an edge of absorption, by 0.7 eV on average, and was usually too wide."}, "notes": ["Excitations within a partly filled d shell can absorb light far below this gap.", "Coordinates of k are in the reciprocal axes of the conventional cell.", "The remaining notes are on the crystal's structure and ground state.", "r²SCAN+rVV10 can choose the wrong magnetic order, or give one to a crystal that really has none."], "values": {"band_gap_eV": 4.1, "gap_type": "indirect, but nearly direct", "valence_top_at": "zone-boundary point k = (0.5, 0, −0.5)", "conduction_bottom_at": "zone-boundary point k = (0, 0.5, 0.5)", "least_direct_gap_eV": 4.11, "least_direct_gap_at": "zone-boundary point k = (0, 0.5, 0.5)"}, "structure": {"cell": {"a": 6.777, "b": 9.263, "c": 7.947, "beta": 118.72}, "sites": [["Fe", "2a", 0, 0, 0], ["H", "4e", 0.0634, 0.0891, 0.3435], ["H", "4e", 0.1084, 0.5774, 0.858], ["H", "4e", 0.2642, 0.2073, 0.8661], ["H", "4e", 0.3294, 0.5143, 0.223], ["H", "4e", 0.4726, 0.6218, 0.7541], ["H", "4e", 0.4485, 0.704, 0.4487], ["C", "4e", 0.4082, 0.1384, 0.9515], ["C", "4e", 0.4711, 0.0516, 0.8241], ["O", "4e", 0.1178, 0.0106, 0.2935], ["O", "4e", 0.3449, 0.0439, 0.0615], ["Cl", "4e", 0.0638, 0.7389, 0.0274]], "relaxed_in": "r²SCAN+rVV10", "starting_structure": "a measured one from the Crystallography Open Database"}, "ground_state": {"method": "r²SCAN+rVV10", "program": "dft", "energy_above_hull_meV_per_atom": 125, "band_gap_eV": 1.24, "magnetic_order": "antiferromagnetic"}, "run_times": {"this_property": ["HSE06 single point with band energies (46 atoms, 20 k-points, bands at 6 k-points, spin-polarised): 1.9 min on 16 vCPUs (AMD EPYC)."]}}